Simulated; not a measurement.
{"title": "The residual resistivity of TiSi2 (C54) with Mg on sites of Ti, 11.9 for each 100 of all its sites, which is 36% of its Ti sites", "composition, at.%": {"Ti": 21.4, "Si": 66.7, "Mg": 11.9}, "the perfect crystal": "TiSi2 (C54), Fddd (70)", "series": ["The residual resistivity of TiSi2 (C54) with Mg on sites of Ti", "The residual resistivity of TiSi2 (C54) with defects, about 12 for each 100 of all the crystal's sites", "The residual resistivity of silicides with Mg on sites of the other element, about 12 for each 100 of all the crystal's sites"], "method": "The Kubo–Greenwood formula, summed by our own script on the levels and velocities of plane-wave PAW DFT in VASP 6.6.1, in r²SCAN, PBEsol and LDA, all on structures that PBEsol relaxed at 400 eV on 2×2×2 k-points. Each method has one self-consistent run on each cell, on 8 other inequivalent k-points, at 400 eV, with a Gaussian smearing of 0.1 eV and the PBE PAW datasets Mg, Si and Ti_pv. The runs have no spin, and no moments were tried. A periodic cell conducts perfectly by itself, so each one's conductivity, as a mean over directions, was summed with an added scattering rate η of 0.1 to 0.5 eV (a Lorentzian's half width), and fitted to 1/(ρ + aη) + cη. The result is the cells' mean ρ, and the extrapolation is our own. The atoms are at rest, so it leaves out phonons, as well as grain boundaries, surfaces, spin–orbit coupling and localisation beyond the cell.", "structures found by": "Three supercells of different shapes each had 70 Ti and 140 Si sites. In each, 25 random Ti atoms were replaced by Mg. Each cell was shaken and relaxed on the learned potential PET-MAD, and PBEsol then relaxed its atoms and its cell. The disorder is frozen in, and wasn't annealed. We didn't calculate whether the crystal would hold so much, or would hold it in this form, so a real film may instead have other defects, clusters or a second phase.", "our tests": "We compared about 680 of our results with about 3 defects for each 100 sites, in PBEsol, with the dilute limit by another method and program, which they needn't match exactly. In hosts with ample carriers, about 530 defects with no spin gave a median of 0.99 times that limit, with four fifths between 0.78 and 1.22 times, and all between 0.3 and 2.5. Another 70 weak scatterers, whose limit is under 5 µΩ·cm, gave 0.8 to 2.3 times, and 34 that were run with spin 0.2 to 1.9. In semimetals and other hosts with few carriers, 46 gave 0.1 to 3.3 times. That leaves out the cases that we call unresolved and ten whose guests lay in another place, and no larger amount was compared. The functionals share these errors, so their spread is no bound on them.", "lab check": "This method narrowly passed its lab check on crystals. r²SCAN (or PBEsol, for three with moments) was off by a factor of 1.32 on average, where our limit for passing is 1.35, against the measured residual resistivities of 21 crystals with 2 to 26% of vacancies or solutes. It gave 0.6 to 1.3 times the measured value, but 3.5 times for one nitride whose perfect crystal is unstable. It put in the right order all ten pairs that differ only in amount, and whose measured values differ by over 20%. None had interstitials or exchanged atoms, and none was of NiAl, TiN, Ru, Mo, Rh or Ir.", "results": {"r²SCAN": {"the residual resistivity, in µΩ·cm": 106, "the same from each cell alone, µΩ·cm": [104, 106, 107], "the same from η of 0.2 to 0.6 eV, µΩ·cm": 107, "the same for the perfect crystal, which should give zero, µΩ·cm": 1.1, "states at the Fermi level, per eV and atom": 0.38, "the perfect crystal's states there": 0.36}, "PBEsol": {"the residual resistivity, in µΩ·cm": 107, "the same from each cell alone, µΩ·cm": [104, 107, 108], "the same from η of 0.2 to 0.6 eV, µΩ·cm": 108, "the same for the perfect crystal, which should give zero, µΩ·cm": 1.4, "states at the Fermi level, per eV and atom": 0.41, "the perfect crystal's states there": 0.39}, "LDA": {"the residual resistivity, in µΩ·cm": 108, "the same from each cell alone, µΩ·cm": [105, 108, 110], "the same from η of 0.2 to 0.6 eV, µΩ·cm": 109, "the same for the perfect crystal, which should give zero, µΩ·cm": 1.4, "states at the Fermi level, per eV and atom": 0.41, "the perfect crystal's states there": 0.4}}, "the methods' range, as % of their mean": 2, "the resistivity over the number of defects for each 100 of all the sites, µΩ·cm": {"r²SCAN": 8.9, "PBEsol": 9.0, "LDA": 9.1}, "each element's rough share of the states at the Fermi level within the atoms' spheres, in r²SCAN, %": {"Ti": 66, "Si": 33, "Mg": 1}, "the relaxed cells, in PBEsol": {"density, g/cm³": 3.64, "the perfect crystal's density, g/cm³": 4.18, "swelling over the perfect crystal with as many sites, % by volume (unsure by 0.5 points or more)": 5.4, "the largest principal strain of any cell against the perfect crystal, at equal volumes, % (unsure by up to 2 points)": 1.0, "rms move of the atoms from their sites, Å": 0.11, "shortest and typical distance from an atom of the first element to the nearest of the second, Å": {"Mg–Mg": [3.07, 3.2], "Mg–Ti": [3.08, 3.2], "Mg–Si": [2.56, 2.63], "Ti–Ti": [3.13, 3.22], "Ti–Si": [2.49, 2.54], "Si–Si": [2.44, 2.51]}}, "the first cell": {"vectors, Å": [[-4.84, -12.443, 4.359], [4.817, 4.163, 13.096], [-12.027, 8.274, 4.377]], "atoms, Å": [["Mg", 0.01, 4.16, 8.71], ["Mg", 0.01, -0.01, 13.05], ["Mg", -3.53, -6.32, 6.48], ["Mg", -4.83, -8.35, 4.33], ["Mg", 1.12, 2.11, 6.59], ["Mg", -0.08, 0.0, 4.43], ["Mg", -4.84, 4.1, 8.83], ["Mg", -1.2, 6.21, 15.24], ["Mg", -4.88, -4.18, 17.45], ["Mg", -6.04, -2.1, 6.52], ["Mg", -7.24, -4.09, 4.42], ["Mg", -6.04, -6.18, 10.9], ["Mg", -7.26, -8.12, 8.74], ["Mg", -12.05, -4.12, 13.09], ["Mg", -9.6, 0.09, 13.07], ["Mg", -5.97, 6.19, 15.32], ["Mg", -7.25, 0.01, 17.44], ["Mg", -8.43, 2.04, 6.63], ["Mg", -6.03, 6.29, 6.62], ["Mg", 1.16, -2.05, 10.96], ["Mg", -9.66, 4.08, 17.44], ["Mg", -7.17, 8.34, 17.48], ["Mg", -13.17, -2.13, 10.86], ["Mg", -14.47, -4.14, 8.7], ["Mg", -8.41, 6.23, 10.96], ["Si", -15.74, -3.54, 10.96], ["Si", -3.59, -9.32, 6.56], ["Si", -14.49, -2.68, 13.08], ["Si", -2.4, -5.47, 8.76], ["Si", -3.52, -3.45, 6.6], ["Si", -3.56, -0.69, 6.53], ["Si", -2.42, -2.78, 8.72], ["Si", -2.41, 2.64, 8.8], ["Si", -1.33, 0.75, 6.64], ["Si", -1.37, 3.32, 6.55], ["Si", -0.09, 1.15, 8.83], ["Si", -4.79, -5.32, 13.13], ["Si", -3.47, -7.43, 10.89], ["Si", -3.57, -4.84, 10.89], ["Si", -2.34, -6.86, 13.12], ["Si", -2.49, -1.42, 13.09], ["Si", -1.29, -3.46, 10.87], ["Si", -1.33, -0.72, 10.88], ["Si", -0.12, -2.93, 13.11], ["Si", 0.02, 2.88, 13.13], ["Si", 1.27, 0.96, 10.85], ["Si", 1.23, 3.46, 10.98], ["Si", 2.44, 1.46, 13.11], ["Si", -2.48, -5.62, 17.43], ["Si", -1.25, -7.57, 15.28], ["Si", -1.25, -4.89, 15.19], ["Si", -4.92, -11.17, 4.31], ["Si", -4.83, -5.42, 4.29], ["Si", 1.21, -3.36, 15.27], ["Si", 1.25, -0.74, 15.32], ["Si", -2.32, -6.94, 4.28], ["Si", -2.49, -1.44, 4.37], ["Si", -1.21, -3.45, 2.27], ["Si", -1.24, -0.8, 2.15], ["Si", -12.04, 5.37, 8.75], ["Si", -4.87, -9.37, 8.65], ["Si", -5.97, 0.81, 6.58], ["Si", -5.96, 3.37, 6.53], ["Si", -4.84, 1.19, 8.77], ["Si", -9.5, -5.38, 13.16], ["Si", -3.66, 4.76, 6.58], ["Si", -8.43, -4.68, 10.92], ["Si", -2.5, 5.57, 8.75], ["Si", -7.12, -1.37, 13.07], ["Si", -6.01, -3.29, 10.92], ["Si", -6.0, -0.69, 10.91], ["Si", -4.83, -2.75, 13.07], ["Si", -4.8, 2.81, 13.14], ["Si", -3.61, 0.74, 10.91], ["Si", -3.58, 3.39, 11.04], ["Si", -2.47, 1.38, 13.07], ["Si", -2.5, 6.95, 13.04], ["Si", -1.25, 4.88, 10.96], ["Si", -6.07, -4.97, 15.22], ["Si", 0.05, 5.36, 13.03], ["Si", -4.8, -1.37, 17.41], ["Si", -3.66, -3.43, 15.18], ["Si", -3.6, -0.73, 15.21], ["Si", -2.46, -2.75, 17.36], ["Si", -7.28, -1.1, 4.29], ["Si", -1.2, 0.69, 15.27], ["Si", -1.19, 3.24, 15.28], ["Si", -4.71, -2.84, 4.33], ["Si", -4.84, 2.81, 4.4], ["Si", -3.57, 0.61, 2.2], ["Si", -8.38, -9.04, 6.58], ["Si", -2.54, 1.4, 4.34], ["Si", -7.33, -5.3, 8.68], ["Si", -6.25, -7.69, 6.4], ["Si", -5.99, -5.22, 6.62], ["Si", -4.68, -6.88, 8.74], ["Si", -4.82, -1.37, 8.78], ["Si", -8.55, 4.88, 6.54], ["Si", -8.58, 7.44, 6.59], ["Si", -7.37, 5.31, 8.74], ["Si", -12.09, -1.23, 13.14], ["Si", -10.66, -3.21, 10.91], ["Si", -10.77, -0.66, 10.84], ["Si", -9.47, -2.77, 13.13], ["Si", -9.6, 2.96, 13.1], ["Si", -8.35, 0.75, 10.85], ["Si", -8.39, 3.32, 10.98], ["Si", -7.13, 1.43, 13.11], ["Si", -7.2, 6.95, 13.14], ["Si", -6.0, 4.9, 11.01], ["Si", -5.91, 7.56, 10.97], ["Si", -4.77, 5.47, 13.09], ["Si", -9.74, -1.41, 17.44], ["Si", -8.42, -3.48, 15.29], ["Si", -8.47, -0.78, 15.27], ["Si", -7.33, -2.82, 17.45], ["Si", -7.16, 2.86, 17.43], ["Si", -5.99, 0.7, 15.21], ["Si", -6.0, 3.29, 15.28], ["Si", -4.83, 1.49, 17.43], ["Si", -9.56, 2.8, 4.43], ["Si", -3.58, 4.71, 15.29], ["Si", -3.62, 7.76, 15.31], ["Si", -7.22, 1.42, 4.39], ["Si", -12.01, -5.5, 8.67], ["Si", -10.93, -7.39, 6.59], ["Si", -10.81, -4.85, 6.58], ["Si", -9.72, -6.9, 8.7], ["Si", -9.66, -1.37, 8.7], ["Si", -8.53, -3.44, 6.63], ["Si", -8.51, -0.8, 6.53], ["Si", -7.24, -2.81, 8.81], ["Si", -7.25, 2.74, 8.84], ["Si", -13.09, 0.72, 10.93], ["Si", -1.12, -4.81, 6.56], ["Si", -12.08, 1.43, 13.1], ["Si", -0.07, -1.36, 8.71], ["Si", -10.89, 4.84, 10.9], ["Si", -10.86, 7.43, 10.99], ["Si", -9.62, 5.52, 13.16], ["Si", 2.51, 2.76, 8.76], ["Si", -8.43, 9.14, 11.01], ["Si", -13.22, -0.7, 15.28], ["Si", -7.21, 9.61, 13.09], ["Si", -0.06, -5.51, 13.09], ["Si", -10.88, 0.65, 15.32], ["Si", -10.85, 3.22, 15.19], ["Si", -9.76, 1.27, 17.44], ["Si", -9.51, 7.0, 17.53], ["Si", -8.35, 4.8, 15.27], ["Si", -8.45, 7.64, 15.25], ["Si", -7.22, 5.4, 17.54], ["Si", -7.3, 11.18, 17.47], ["Si", -5.99, 9.15, 15.22], ["Si", -10.87, -0.73, 19.58], ["Si", -9.56, 5.44, 4.35], ["Si", -14.41, -1.23, 8.64], ["Si", -8.47, 0.79, 19.63], ["Si", -13.18, -0.76, 6.53], ["Si", -11.96, -2.8, 8.63], ["Si", -12.04, 2.75, 8.78], ["Si", -10.88, 0.65, 6.57], ["Si", -10.87, 3.4, 6.64], ["Si", -9.65, 1.3, 8.82], ["Si", -9.71, 6.76, 8.74], ["Ti", -1.2, -6.2, 10.91], ["Ti", -2.41, -8.25, 8.68], ["Ti", -1.2, 2.07, 10.96], ["Ti", -2.46, -0.06, 8.74], ["Ti", -3.64, -6.21, 15.24], ["Ti", -1.21, -2.1, 15.23], ["Ti", -2.43, -4.13, 13.06], ["Ti", -3.59, -2.13, 2.18], ["Ti", -6.06, -10.38, 6.52], ["Ti", 2.4, 4.16, 13.12], ["Ti", -1.21, -2.07, 6.55], ["Ti", -2.43, -4.19, 4.4], ["Ti", -3.61, 6.18, 10.93], ["Ti", -6.04, -2.05, 15.28], ["Ti", -7.2, -4.12, 13.1], ["Ti", -3.57, 2.02, 15.29], ["Ti", -4.8, 0.02, 13.08], ["Ti", -2.39, 4.15, 13.14], ["Ti", -8.46, -6.22, 6.51], ["Ti", -3.63, 2.04, 6.59], ["Ti", -4.83, -0.05, 4.37], ["Ti", -3.61, -2.08, 10.9], ["Ti", -4.85, -4.17, 8.72], ["Ti", -10.85, -2.12, 15.25], ["Ti", -8.44, 2.03, 15.27], ["Ti", -7.2, 4.15, 13.14], ["Ti", -8.48, -2.02, 19.63], ["Ti", -4.78, 8.28, 13.11], ["Ti", -10.82, -2.11, 6.5], ["Ti", -4.82, 4.21, 17.45], ["Ti", -7.22, 4.16, 4.38], ["Ti", -8.38, -1.98, 10.92], ["Ti", -9.66, -4.13, 8.76], ["Ti", -6.0, 2.07, 10.95], ["Ti", -7.23, -0.05, 8.71], ["Ti", -12.02, 4.15, 13.11], ["Ti", -8.4, 10.38, 15.29], ["Ti", -9.64, 8.29, 13.11], ["Ti", -10.84, 2.08, 19.64], ["Ti", -12.08, -0.01, 17.47], ["Ti", -13.21, 2.05, 6.56], ["Ti", -10.87, 6.18, 6.54], ["Ti", -10.81, 2.09, 10.96], ["Ti", -12.04, 0.0, 8.71], ["Ti", -9.64, 4.07, 8.78]]}, "run_times": ["relaxations with the learned potential PET-MAD, and not DFT, 4 runs (210 atoms): 32 to 66 s each on 4 vCPUs (AMD EPYC, Intel Xeon).", "PBEsol relaxation, in VASP, 5 runs (210 atoms): 601 to 3,603 s each on 32 vCPUs (AMD EPYC, Intel Xeon).", "r²SCAN single point with optical matrix elements, in VASP, 6 runs (210 atoms): 1,942 to 3,507 s each on 32 vCPUs (AMD EPYC, Intel Xeon).", "PBEsol single point with optical matrix elements, in VASP, 6 runs (210 atoms): 1,061 to 2,320 s each on 32 vCPUs (AMD EPYC, Intel Xeon).", "LDA single point with optical matrix elements, in VASP, 6 runs (210 atoms): 875 to 2,115 s each on 32 vCPUs (AMD EPYC, Intel Xeon)."]}